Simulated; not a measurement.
{"formula": "GaPO4", "space_group": "C222_1", "property": "piezoelectric response", "method": {"name": "r²SCAN, from the Berry phases and stresses of strained cells, the Born charges and the vibrations at Γ, at 0 K", "program": "dft", "known_error": "In our tests of r²SCAN on three crystals like wurtzite, d₃₃ was 2 to 20% from the measured one, and a soft crystal's coefficients, or those whose electrons' and atoms' parts largely cancel, can be much further off."}, "notes": ["The coefficients are the independent ones of one domain, in Voigt's notation, with x along a and y in the plane of a and b. e is for a held strain, and d for a free crystal.", "The remaining notes are on the crystal's structure and ground state.", "A real form can lie above another if it is made at high pressure or temperature. DFT can also misrank two forms, as r²SCAN puts rutile above anatase, and hcp Co above bcc.", "The gap in r²SCAN is typically 20 to 30% too narrow, by our tests."], "caution": "The crystal's structure or ground state is in some doubt; see the notes after the results.", "values": {"largest_longitudinal_e_C_per_m2": 0.27, "largest_longitudinal_d_pC_per_N": 3.4, "largest_shear_d_pC_per_N": 7.3, "size_of_hydrostatic_d_pC_per_N": 0.0, "largest_longitudinal_g_mV_m_per_N": 78.1, "largest_thickness_coupling_k2_percent": 2.8, "largest_shear_thickness_coupling_k2_percent": 5.0, "largest_clamped_film_e31f_C_per_m2": 0.33, "largest_harvesting_figure_GPa": 2.5, "e_C_per_m2": {"e14": -0.3, "e25": -0.33, "e36": -0.07}, "d_pC_per_N": {"d14": -7.1, "d25": -7.3, "d36": -3.2}, "elastic_constants_GPa": {"C11": 38.6, "C12": 14.9, "C13": 5.9, "C22": 40.2, "C23": 6.4, "C33": 38.8, "C44": 42.6, "C55": 44.9, "C66": 22.9}}, "structure": {"cell": {"a": 6.963, "b": 6.986, "c": 6.887}, "sites": [["Ga", "4a", 0.1842, 0, 0], ["P", "4b", 0, 0.3198, 0.25], ["O", "8c", 0.0272, 0.1984, 0.0664], ["O", "8c", 0.1773, 0.4463, 0.2827]], "relaxed_in": "r²SCAN", "starting_structure": "a measured one from the Crystallography Open Database"}, "ground_state": {"method": "r²SCAN", "program": "dft", "energy_above_hull_meV_per_atom": 8, "magnetic_order": "none"}, "notes_on_the_results": {"notes": ["The longitudinal e is largest in size along (x, y, z) = (0.58, 0.58, 0.58), at −0.27 C/m². Of that, +0.07 comes from the electrons with the atoms held, and −0.34 from the atoms' shifts, to which the vibration at 264 cm⁻¹ (49% Ga and 49% O, by kinetic energy) gives −0.26.", "A plate's most nearly longitudinal thickness vibration has a coupling k² of up to 2.8%, with the plate's normal along (x, y, z) = (0.65, 0.65, 0.40). Along it, the static permittivity with the cell held is 4.8, and the stiffness against stretching is 61 GPa. A shear thickness vibration's k² is up to 5.0%, with the normal along (x, y, z) = (0.71, 0.71, 0.00). Its motion is along (x, y, z) = (0.00, 0.00, 1.00), with an e of 0.31 C/m² in size and a stiffness at zero field of 43.8 GPa. The static permittivity along that normal is 4.9.", "In a film that its substrate holds in the plane, the transverse coefficient e₃₁,f, which is the charge on its faces for a stretch in the plane, is up to 0.33 C/m² in size, with the film's normal along b. With that normal, e₃₁,f is −0.33 C/m² for a stretch along (x, y, z) = (0.71, 0.00, 0.71), against +0.33 for one across that. Of the −0.33, +0.13 comes from the electrons with the atoms held, and −0.46 from the atoms' shifts, to which the vibration at 264 cm⁻¹ (49% Ga and 49% O, by kinetic energy) gives −0.68. The harvesting figure e₃₁,f²/ε is up to 2.5 GPa, with the normal along b, where the film's relative permittivity is 4.9.", "In size, the largest longitudinal d is 3.4 pC/N, along (x, y, z) = (0.58, 0.58, 0.58). The largest voltage coefficient g of a plate with electrodes on its faces, which is d over the free crystal's permittivity, both along its normal, is 78.1 mV m/N, along (x, y, z) = (0.57, 0.57, 0.60). The largest shear coefficient of any cut is 7.3 pC/N in size, with the field along b, and the shear in the plane normal to the field. The crystal isn't polar, so an equal pressure on all sides gives no polarisation.", "The remaining notes are on the crystal's structure and ground state.", "The crystal lies 8 meV per atom above another structure of this formula, a measured one (COD 1518035) in space group P3_121."]}, "run_times": {"this_property": ["r²SCAN DFPT Γ-point phonons, permittivity and Born charges with their ground state (12 atoms, 72 k-points, further k-points of its own for the field's response): 22 s on 16 vCPUs (AMD EPYC).", "r²SCAN single point with Berry-phase polarisation, 7 runs (12 atoms, 100 k-points): 19 to 25 s each on 4 vCPUs (AMD EPYC), summing to 2.6 min.", "Together these used 16 vCPU-minutes."]}}